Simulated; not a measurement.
{"formula": "C16H6Cu2N16", "space_group": "P2_1/c", "property": "effective masses", "method": {"name": "r²SCAN+rVV10 without spin–orbit coupling or phonons, as the bare bands' conductivity masses, averaged over each edge's carriers at 300 K", "program": "The DFT code and BoltzTraP2 26.3.1"}, "notes": ["A carrier's mass is the harmonic mean over directions.", "The distance to the next band is the least at one k-point, among the states within 0.1 eV of the edge.", "The moments are held in their order, which a real crystal may have lost at 300 K. Another order, even of nearly the same energy, can halve or double a heavy mass.", "Values are capped at 50 mₑ. A heavier mass is only rough, and the interpolation's noise can make it far too light.", "Coordinates of k are in the reciprocal axes of the conventional cell.", "The remaining notes are on the crystal's structure and ground state.", "Without a U, the gap in r²SCAN+rVV10 of a compound with moments on an open d shell can be several times too narrow.", "r²SCAN+rVV10 can choose the wrong magnetic order, or give one to a crystal that really has none."], "caution": "Some of these results are doubtful; see the notes after them.", "structure": {"cell": {"a": 7.542, "b": 10.922, "c": 12.169, "beta": 112.35}, "sites": [["Cu", "4e", 0.1877, 0.0258, 0.2417], ["C", "4e", 0.0547, 0.5549, 0.5015], ["C", "4e", 0.1259, 0.7076, 0.3983], ["C", "4e", 0.1321, 0.0417, 0.6529], ["C", "4e", 0.2533, 0.7445, 0.0048], ["C", "4e", 0.2756, 0.695, 0.6091], ["C", "4e", 0.277, 0.2495, 0.9015], ["C", "4e", 0.4243, 0.1402, 0.0748], ["C", "4e", 0.42, 0.0505, 0.63], ["N", "4e", 0.023, 0.6084, 0.3978], ["N", "4e", 0.0189, 0.0412, 0.6966], ["N", "4e", 0.177, 0.5921, 0.6068], ["N", "4e", 0.2572, 0.1823, 0.3234], ["N", "4e", 0.2383, 0.0427, 0.5911], ["N", "4e", 0.2804, 0.1684, 0.9779], ["N", "4e", 0.4148, 0.5614, 0.8488], ["N", "4e", 0.4594, 0.6056, 0.3358], ["H", "4e", 0.1031, 0.7507, 0.8135], ["H", "4e", 0.3332, 0.6624, 0.0046], ["H", "4e", 0.3716, 0.7281, 0.6953]], "relaxed_in": "r²SCAN+rVV10", "starting_structure": "a measured one from the Crystallography Open Database"}, "values": {"electron_mass_mₑ": "over 50", "electron_masses_by_direction_mₑ": {"at 6° from the normal to the ab plane": "over 50", "at 6° from a": "over 50", "along b": "over 50"}, "electron_density_of_states_mass_mₑ": 25, "effective_density_of_conduction_states_at_300_K_per_cm3": 3.1e+21, "conduction_bottom_at": "Γ", "distance_to_the_next_conduction_band_of_its_spin_eV": 0.0, "hole_mass_mₑ": 30, "hole_masses_by_direction_mₑ": {"along c": 22, "along b": 34, "normal to the bc plane": 38}, "hole_density_of_states_mass_mₑ": 11, "effective_density_of_valence_states_at_300_K_per_cm3": 9.2e+20, "valence_top_at": "zone-boundary point k = (0, 0.5, 0)", "distance_to_the_next_valence_band_of_its_spin_eV": 0.0}, "ground_state": {"method": "r²SCAN+rVV10", "program": "dft", "energy_above_hull_meV_per_atom": 338, "magnetic_order": "antiferromagnetic"}, "notes_on_the_results": {"notes": ["The conduction band comes within 0.02 eV of its bottom at the zone-boundary point k = (0, 0.5, 0) too.", "Electrons, whose edge lies at Γ: 210 mₑ at 6° from the normal to the ab plane, 880 at 6° from a and 900 along b, with a harmonic mean of 430. Their band comes within 0.02 eV of that edge at the zone-boundary point k = (0, 0.5, 0), where the gap counts as direct. Their density-of-states mass, with all bands and valleys, is 24.9 mₑ. At the edge's own wavevector, the next band of its spin lies 0.02 eV higher. Among the states within 0.1 eV of the edge, that vertical distance falls to zero.", "HSE06 puts the conduction bottom at zone-boundary point k = (0.5, 0, 0), so the electrons' masses may differ from these.", "The gap of these bands, 1.34 eV, is well under HSE06's, 3.04, but HSE06 can overstate the gaps of such compounds, so either may be the nearer.", "A check of the slopes at some points suggests that the interpolation makes the holes about 9% too heavy.", "The remaining notes are on the crystal's structure and ground state.", "The crystal's relaxation moved far from the starting structure."], "on_the_method": {"known_error": "We have no test on magnets or on bands as narrow as its electrons' and holes', whose masses depend strongly on the functional, and whose real carriers often hop as small polarons."}}, "run_times": {"this_property": ["r²SCAN+rVV10 single point with band energies, 7 runs (80 atoms, 54 k-points, spin-polarised): from 55 s (bands at 1 k-point) to 9.8 min (bands at 160 k-points) on 16 vCPUs, summing to 33 min.", "BoltzTraP2, band interpolation and Boltzmann transport (80 atoms, 20 bands, 70 irreducible k-points): 5 s on 4 vCPUs (AMD EPYC).", "Together these used 8.8 vCPU-hours."]}}